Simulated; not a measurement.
{"formula": "CaGa2O4", "space_group": "Pna2_1", "property": "phonon spectrum", "method": {"name": "harmonic phonons by finite displacements in r²SCAN", "program": "The DFT code for the forces and phonopy 4.13 for the interpolation, with our own scripts for the force constants and sums", "known_error": "In our tests of r²SCAN on insulators without moments, the highest optical frequency at Γ, without any longitudinal shift, was typically 1.3% from the measured one (91 crystals) and the entropy at 298 K 1.2% (62), with nine in ten within about 6 and 4%, but one soft polar mode was 30% too low."}, "notes": ["The force constants are from frozen waves at 8 distinct wavevectors, on a superlattice that is at least 15 Å across.", "The LO–TO splitting is from Born charges and ε∞ found by perturbation theory with r²SCAN.", "The optical frequencies at Γ are without the shift of the longitudinal modes.", "The sums over the modes are given whether or not the crystal survives to each temperature, and leave out anharmonicity and thermal expansion.", "An instability between the calculated wavevectors could be missed, as could a weak one to a uniform strain.", "The Debye temperature is that of a Debye spectrum with the same mean frequency, and can lie far from the usual one, which rests on the sound waves.", "The dispersion's lines are in the reciprocal axes of the conventional cell, and run from Γ up to the wave that doubles the primitive cell. A point with * is interpolated, which is least sure for the lowest branches, and can make a real mode imaginary. At ζ = 0 the longitudinal modes have their shift for that direction. Only the lowest and the highest modes are listed, and … stands for the rest.", "Wavevectors q are in the reciprocal axes of the conventional cell.", "The remaining notes are on the crystal's structure and ground state.", "The gap in r²SCAN is typically 20 to 30% too narrow, by our tests."], "values": {"has_imaginary_modes": false, "highest_frequency_cm-1": 792, "optical_frequencies_at_gamma_cm-1": [57, 63, 66, 69, 80, 81, 89, 90, 100, 100, 103, 103, 108, 110, 111, 118, 119, 122, 128, 128, 129, 135, 139, 140, 141, 145, 146, 147, 148, 149, 156, 156, 157, 163, 164, 165, 166, 171, 176, 176, 180, 181, 186, 189, 190, 191, 194, 199, 199, 202, 203, 205, 208, 209, 212, 214, 220, 221, 228, 233, 233, 235, 237, 238, 242, 243, 247, 251, 252, 253, 256, 260, 261, 262, 268, 270, 270, 274, 279, 283, 283, 284, 286, 290, 304, 306, 306, 309, 313, 317, 331, 331, 340, 346, 346, 350, 355, 365, 378, 379, 382, 399, 400, 400, 412, 486, 487, 488, 491, 516, 519, 519, 522, 536, 536, 537, 540, 542, 550, 551, 555, 557, 561, 564, 574, 579, 580, 580, 588, 589, 603, 605, 610, 611, 617, 617, 620, 624, 626, 627, 631, 638, 655, 659, 661, 661, 661, 672, 682, 682, 699, 711, 718, 718, 720, 730, 731, 746, 747, 753, 754, 756, 758, 762, 764], "highest_longitudinal_frequency_at_gamma_cm-1": 792, "frequencies_at_zone_boundary_cm-1": {"q = (1/2, 0, 0)": [41, 41, 54, 54, 70, 70, 78, 78, 86, 86, 94, 94, 102, 102, 108, 108, 109, 109, 115, 115, 123, 123, 127, 127, 129, 129, 138, 138, 141, 141, 146, 146, 150, 150, 158, 158, 162, 162, 168, 168, 173, 173, 181, 181, 184, 184, 189, 189, 193, 193, 199, 199, 204, 204, 208, 208, 218, 218, 222, 222, 227, 227, 231, 231, 236, 236, 237, 237, 242, 242, 251, 251, 254, 254, 261, 261, 262, 262, 270, 270, 278, 278, 285, 285, 288, 288, 303, 303, 308, 308, 316, 316, 328, 328, 334, 334, 346, 346, 357, 357, 371, 371, 379, 379, 400, 400, 406, 406, 488, 488, 490, 490, 518, 518, 529, 529, 533, 533, 542, 542, 547, 547, 553, 553, 560, 560, 577, 577, 578, 578, 588, 588, 606, 606, 608, 608, 613, 613, 620, 620, 627, 627, 630, 630, 651, 651, 660, 660, 665, 665, 670, 670, 706, 706, 718, 718, 725, 725, 737, 737, 747, 747, 753, 753, 758, 758, 764, 764], "q = (0, 1/2, 0)": [43, 43, 56, 56, 70, 70, 84, 84, 86, 86, 92, 92, 101, 101, 108, 108, 112, 112, 116, 116, 128, 128, 128, 128, 135, 135, 139, 139, 142, 142, 152, 152, 154, 154, 156, 156, 160, 160, 164, 164, 172, 172, 175, 175, 182, 182, 184, 184, 192, 192, 196, 196, 204, 204, 212, 212, 216, 216, 222, 222, 226, 226, 228, 228, 233, 233, 235, 235, 244, 244, 251, 251, 258, 258, 261, 261, 266, 266, 271, 271, 282, 282, 290, 290, 295, 295, 300, 300, 310, 310, 317, 317, 327, 327, 328, 328, 348, 348, 354, 354, 376, 376, 384, 384, 393, 393, 406, 406, 486, 486, 490, 490, 519, 519, 529, 529, 537, 537, 540, 540, 548, 548, 553, 553, 558, 558, 571, 571, 586, 586, 595, 595, 602, 602, 606, 606, 612, 612, 618, 618, 626, 626, 630, 630, 649, 649, 663, 663, 666, 666, 680, 680, 686, 686, 703, 703, 721, 721, 732, 732, 747, 747, 751, 751, 763, 763, 784, 784], "q = (0, 0, 1/2)": [43, 43, 56, 56, 70, 70, 80, 80, 93, 93, 96, 96, 103, 103, 110, 110, 111, 111, 121, 121, 126, 126, 131, 131, 134, 134, 137, 137, 140, 140, 151, 151, 155, 155, 158, 158, 170, 170, 171, 171, 173, 173, 174, 174, 179, 179, 186, 186, 189, 189, 195, 195, 202, 202, 207, 207, 213, 213, 225, 225, 226, 226, 228, 228, 233, 233, 241, 241, 242, 242, 250, 250, 257, 257, 257, 257, 265, 265, 269, 269, 284, 284, 289, 289, 291, 291, 301, 301, 305, 305, 318, 318, 324, 324, 326, 326, 345, 345, 355, 355, 374, 374, 380, 380, 402, 402, 410, 410, 488, 488, 490, 490, 519, 519, 521, 521, 530, 530, 540, 540, 550, 550, 557, 557, 571, 571, 571, 571, 578, 578, 584, 584, 600, 600, 600, 600, 618, 618, 620, 620, 628, 628, 636, 636, 658, 658, 660, 660, 666, 666, 683, 683, 701, 701, 716, 716, 723, 723, 730, 730, 749, 749, 753, 753, 760, 760, 764, 764], "q = (1/2, 1/2, 0)": [56, 56, 64, 64, 75, 75, 79, 79, 90, 90, 95, 95, 104, 104, 105, 105, 113, 113, 113, 113, 119, 119, 122, 122, 129, 129, 130, 130, 147, 147, 150, 150, 154, 154, 157, 157, 161, 161, 163, 163, 175, 175, 177, 177, 184, 184, 186, 186, 195, 195, 198, 198, 200, 200, 208, 208, 216, 216, 220, 220, 225, 225, 233, 233, 237, 237, 240, 240, 242, 242, 247, 247, 256, 256, 259, 259, 267, 267, 268, 268, 285, 285, 290, 290, 298, 298, 300, 300, 307, 307, 313, 313, 329, 329, 331, 331, 353, 353, 354, 354, 372, 372, 380, 380, 401, 401, 403, 403, 488, 488, 490, 490, 524, 524, 527, 527, 536, 536, 537, 537, 549, 549, 550, 550, 563, 563, 565, 565, 585, 585, 602, 602, 605, 605, 607, 607, 611, 611, 613, 613, 629, 629, 629, 629, 656, 656, 657, 657, 666, 666, 667, 667, 698, 698, 701, 701, 726, 726, 728, 728, 747, 747, 751, 751, 764, 764, 782, 782], "q = (1/2, 0, 1/2)": [57, 57, 57, 57, 72, 72, 72, 72, 94, 94, 94, 94, 102, 102, 102, 102, 123, 123, 123, 123, 130, 130, 130, 130, 139, 139, 139, 139, 144, 144, 144, 144, 156, 156, 156, 156, 162, 162, 162, 162, 172, 172, 172, 172, 181, 181, 181, 181, 193, 193, 193, 193, 204, 204, 204, 204, 216, 216, 216, 216, 227, 227, 227, 227, 238, 238, 238, 238, 248, 248, 248, 248, 260, 260, 260, 260, 266, 266, 266, 266, 284, 284, 284, 284, 296, 296, 296, 296, 311, 311, 311, 311, 323, 323, 323, 323, 357, 357, 357, 357, 375, 375, 375, 375, 406, 406, 406, 406, 490, 490, 490, 490, 521, 521, 521, 521, 533, 533, 533, 533, 551, 551, 551, 551, 573, 573, 573, 573, 582, 582, 582, 582, 602, 602, 602, 602, 619, 619, 619, 619, 633, 633, 633, 633, 657, 657, 657, 657, 668, 668, 668, 668, 712, 712, 712, 712, 728, 728, 728, 728, 752, 752, 752, 752, 761, 761, 761, 761], "q = (1/2, 1/2, 1/2)": [61, 61, 71, 71, 84, 84, 85, 85, 90, 90, 96, 96, 102, 102, 103, 103, 109, 109, 117, 117, 124, 124, 124, 124, 134, 134, 136, 136, 140, 140, 147, 147, 160, 160, 162, 162, 163, 163, 169, 169, 171, 171, 173, 173, 182, 182, 185, 185, 191, 191, 194, 194, 201, 201, 204, 204, 213, 213, 214, 214, 225, 225, 230, 230, 232, 232, 234, 234, 243, 243, 244, 244, 258, 258, 262, 262, 264, 264, 270, 270, 290, 290, 294, 294, 298, 298, 299, 299, 310, 310, 311, 311, 322, 322, 330, 330, 350, 350, 356, 356, 375, 375, 384, 384, 402, 402, 404, 404, 489, 489, 490, 490, 524, 524, 530, 530, 532, 532, 534, 534, 546, 546, 552, 552, 561, 561, 571, 571, 586, 586, 594, 594, 597, 597, 601, 601, 614, 614, 624, 624, 632, 632, 636, 636, 658, 658, 658, 658, 665, 665, 669, 669, 698, 698, 700, 700, 725, 725, 729, 729, 748, 748, 750, 750, 770, 770, 776, 776], "q = (0, 1/2, 1/2)": [70, 70, 72, 72, 76, 76, 78, 78, 87, 87, 94, 94, 100, 100, 107, 107, 112, 112, 120, 120, 122, 122, 128, 128, 134, 134, 141, 141, 145, 145, 149, 149, 159, 159, 162, 162, 166, 166, 168, 168, 170, 170, 175, 175, 177, 177, 184, 184, 187, 187, 195, 195, 199, 199, 203, 203, 214, 214, 217, 217, 220, 220, 226, 226, 236, 236, 241, 241, 242, 242, 247, 247, 257, 257, 262, 262, 265, 265, 274, 274, 282, 282, 288, 288, 297, 297, 303, 303, 311, 311, 320, 320, 324, 324, 328, 328, 346, 346, 348, 348, 381, 381, 384, 384, 397, 397, 408, 408, 487, 487, 488, 488, 521, 521, 530, 530, 534, 534, 538, 538, 547, 547, 552, 552, 563, 563, 570, 570, 586, 586, 594, 594, 595, 595, 600, 600, 614, 614, 626, 626, 628, 628, 640, 640, 648, 648, 662, 662, 666, 666, 682, 682, 688, 688, 701, 701, 721, 721, 732, 732, 747, 747, 752, 752, 766, 766, 779, 779]}, "dispersion_cm-1": {"(ζ, 0, 0)": {"ζ = 0": [0, 0, 0, 59, 63, 66, 70, 80, 81, 89, 90, 101, 101, 103, 103, 108, 111, 113, "…", 756, 758, 759, 762, 767], "ζ = 1/4*": [23, 28, 49, 56, 66, 69, 72, 76, 84, 84, 91, 97, 97, 101, 106, "…", 755, 758, 759, 763, 766], "ζ = 1/2": [41, 41, 54, 54, 70, 70, 78, 78, 86, 86, 94, 94, 102, 102, 108, 108, 109, 109, 115, 115, 123, 123, 127, 127, 129, 129, 138, 138, 141, 141, "…", 737, 737, 747, 747, 753, 753, 758, 758, 764, 764]}, "(0, ζ, 0)": {"ζ = 0": [0, 0, 0, 57, 63, 66, 69, 80, 81, 89, 90, 100, 103, 103, 107, 110, 111, "…", 754, 756, 758, 764, 792], "ζ = 1/4*": [26, 30, 52, 54, 67, 72, 73, 77, 86, 87, 88, 97, 99, 105, 106, "…", 751, 760, 761, 774, 790], "ζ = 1/2": [43, 43, 57, 57, 70, 70, 84, 84, 86, 86, 92, 92, 101, 101, 108, 108, 112, 112, 116, 116, 128, 128, 129, 129, 135, 135, 139, 139, 142, 142, "…", 732, 732, 747, 747, 751, 751, 763, 763, 784, 784]}, "(0, 0, ζ)": {"ζ = 0": [0, 0, 0, 57, 64, 66, 69, 80, 82, 89, 90, 100, 101, 103, 105, 108, 110, "…", 754, 758, 762, 764, 767], "ζ = 1/4*": [23, 30, 54, 59, 61, 67, 79, 82, 84, 88, 90, 95, 98, 104, 106, "…", 754, 759, 762, 763, 766], "ζ = 1/2": [43, 43, 56, 56, 71, 71, 80, 80, 93, 93, 96, 96, 103, 103, 110, 110, 111, 111, 121, 121, 126, 126, 131, 131, 134, 134, 137, 137, 140, 140, "…", 730, 730, 749, 749, 753, 753, 760, 760, 764, 764]}}, "density_of_states": {"bin_width_cm-1": 40, "percent_of_modes": [0, 4, 8, 10, 10, 9, 8, 7, 5, 3, 2, 0, 3, 7, 5, 7, 5, 3, 5, 2]}, "mean_frequency_cm-1": 360, "mean_frequency_by_element_cm-1": {"Ca": 206, "Ga": 251, "O": 453}, "debye_temperature_of_the_mean_frequency_K": 690, "widest_gap_cm-1": 73, "branch_groups": [{"branches": 104, "range_cm-1": [0, 385], "kinetic_energy_percent": {"O": 39, "Ga": 38, "Ca": 23}}, {"branches": 4, "range_cm-1": [393, 412], "kinetic_energy_percent": {"O": 71, "Ga": 26}}, {"branches": 4, "range_cm-1": [485, 496], "kinetic_energy_percent": {"O": 85, "Ga": 15}}, {"branches": 56, "range_cm-1": [516, 792], "kinetic_energy_percent": {"O": 88, "Ga": 12}}], "zero_point_energy_meV_per_atom": 66.9, "vibrational_free_energy_meV_per_atom": {"50 K": 67, "100 K": 65, "200 K": 55, "298 K": 38, "600 K": -50, "1000 K": -222}, "vibrational_entropy_J_per_K_mol_atoms": {"50 K": 1.4, "100 K": 5.2, "200 K": 13.3, "298 K": 20.2, "600 K": 35.0, "1000 K": 47.1}, "isochoric_heat_capacity_J_per_K_mol_atoms": {"50 K": 3.1, "100 K": 8.4, "200 K": 15.2, "298 K": 18.9, "600 K": 23.0, "1000 K": 24.2}, "isochoric_specific_heat_at_298_K_J_per_g_K": 0.544, "mean_on_site_force_constant_N_per_m": {"Ca": 120, "Ga": 380, "O": 236}, "rms_displacement_along_one_axis_at_298_K_Å": {"Ca": 0.093, "Ga": 0.079, "O": 0.098}, "rms_displacement_along_one_axis_at_0_K_Å": {"Ca": 0.05, "Ga": 0.039, "O": 0.059}, "rms_displacement_by_axis_at_298_K_Å": {"Ca": {"a": 0.092, "b": 0.096, "c": 0.093}, "Ga": {"a": 0.074, "b": 0.088, "c": 0.074}, "O": {"a": 0.091, "b": 0.108, "c": 0.094}}}, "structure": {"cell": {"a": 10.329, "b": 7.727, "c": 9.133}, "sites": [["Ca", "4a", 0.1144, 0.0027, 0], ["Ca", "4a", 0.1796, 0.4933, 0.0482], ["Ga", "4a", 0.094, 0.6853, 0.6717], ["Ga", "4a", 0.1166, 0.2838, 0.6729], ["Ga", "4a", 0.129, 0.6917, 0.3448], ["Ga", "4a", 0.1517, 0.2399, 0.3458], ["O", "4a", 0.0314, 0.4764, 0.6081], ["O", "4a", 0.0423, 0.2404, 0.8529], ["O", "4a", 0.047, 0.1729, 0.1944], ["O", "4a", 0.0921, 0.1338, 0.5157], ["O", "4a", 0.1798, 0.6578, 0.8443], ["O", "4a", 0.1974, 0.4706, 0.3193], ["O", "4a", 0.2058, 0.7455, 0.5223], ["O", "4a", 0.2037, 0.7946, 0.1789]], "relaxed_in": "r²SCAN", "starting_structure": "a measured one from the Crystallography Open Database"}, "ground_state": {"method": "r²SCAN", "program": "dft", "energy_above_hull_meV_per_atom": 0, "magnetic_order": "none"}, "notes_on_the_results": {"notes": ["The zone's boundary is listed only where a wave doubles the cell. The softest mode there has 58% of its kinetic energy on Ga, 29% on O and 13% on Ca, and moves the atoms mostly along b. O moves furthest."]}, "run_times": {"this_property": ["r²SCAN single point (56 atoms, 16 k-points): 64 s on 4 vCPUs (AMD EPYC).", "r²SCAN single point, 369 runs: from 11 s (56 atoms, 16 k-points) to 59 s (112 atoms, 8 k-points) on 16 vCPUs (AMD EPYC), summing to 3.6 h.", "r²SCAN single point, 9 runs: from 21 s (56 atoms, 16 k-points) to 52 s (112 atoms, 8 k-points) on 16 vCPUs (AMD EPYC), summing to 6.3 min.", "r²SCAN DFPT permittivity and Born charges with their ground state (56 atoms, 3×3×3 k-mesh, further k-points of its own for the field's response): 88 s on 16 vCPUs (AMD EPYC).", "phonopy, phonon spectrum and thermal properties from given force constants (56 atoms): 27 s on 4 vCPUs (Intel Xeon).", "phonopy, phonon density of states from given force constants (56 atoms): 3 s on 4 vCPUs (Intel Xeon).", "phonopy, phonon dispersion from given force constants (56 atoms): 3 s on 4 vCPUs (Intel Xeon).", "Together these used 59 vCPU-hours."]}}